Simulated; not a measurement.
{"formula": "Ni2MnS4", "space_group": "Imma", "property": "orbital make-up of the electronic states", "method": {"name": "r²SCAN, with Löwdin's projections of the states", "program": "our DFT code", "known_error": "In our tests on 61 crystals, our DFT code and VASP agreed within 0.05 eV on a centre and 1 point on a share nine times in ten, but another choice of orbitals often changes a share by 10 to 60% of itself, and typically moves a centre by 0.1 eV, or by 0.3 for an early metal's d and 0.7 for a metal's p."}, "notes": ["Our DFT code projects the states on free atoms' orbitals, made orthogonal by Löwdin's method, and our own script averages over energy, so counts and shares are approximate.", "A shell's centre is the mean energy of the middle 80% of its filled states, over all its element's atoms, and its marks are the means around their 10% and 90% points. Its count includes its share of the bonds, so a formally empty shell has one too.", "Energies are from the Fermi level, and states are counted down to −12 eV, or −17 for S 3p. A shell may have gaps between its marks, so its centre is a mean and needn't be a level. Weight in a distant band can pull a mark far out, and the centre too.", "Densities of states are of both spins, and are converged to about 5%, except beside narrow peaks and in dips. Those at the Fermi level are averaged over about 0.1 eV, so beside a steep edge they take in its tail.", "The rest of the states lies in shells that aren't named, such as most elements' outer s, or in no orbital, as between the atoms. Most metals' empty p shells aren't projected on, so their neighbours' counts and shares take in part of that weight.", "The remaining notes are on the crystal's structure and ground state.", "Without a U, r²SCAN can turn an insulating sulfide or selenide with moments into a metal, as r²SCAN did GaV₄S₈ in our tests, though most such metals had no gap in HSE06 either.", "r²SCAN can give a metal moments that are too large, or that the real one lacks, and can choose the wrong order."], "values": {"filled_shells": {"Ni 3d": {"electrons_per_atom": 8.6, "centre_eV": -2.65, "lower_mark_eV": -4.9, "upper_mark_eV": -1.1}, "Mn 3d": {"electrons_per_atom": 5.3, "centre_eV": -3.74, "lower_mark_eV": -5.6, "upper_mark_eV": -1.7}, "S 3p": {"electrons_per_atom": 4.7, "centre_eV": -4.19, "lower_mark_eV": -6.4, "upper_mark_eV": -1.4}}, "states_at_the_fermi_level_per_eV_per_atom": 0.38, "mean_states_per_eV_per_atom_in_ranges_from_the_fermi_level": {"−1.5 to 0 eV": 0.57, "−0.3 to 0 eV": 0.31, "0 to 0.3 eV": 0.43, "0 to 1.5 eV": 0.64}, "shares_at_the_fermi_level_percent": {"Ni 3d": 44, "S 3p": 43, "Mn 3d": 7, "the rest": 6}, "states_at_the_fermi_level_per_eV_per_atom_of_its_element": {"Ni 3d": 0.58, "Mn 3d": 0.18, "S 3p": 0.29}}, "structure": {"cell": {"a": 6.762, "b": 6.843, "c": 9.62}, "sites": [["Ni", "4a", 0, 0, 0], ["Ni", "4e", 0, 0.25, 0.6251], ["Mn", "4c", 0.25, 0.25, 0.25], ["S", "8h", 0, 0.0092, 0.2423], ["S", "8i", 0.2339, 0.25, 0.0038]], "relaxed_in": "r²SCAN", "starting_structure": "a calculated one from the Alexandria database"}, "ground_state": {"method": "r²SCAN", "program": "our DFT code", "energy_above_hull_meV_per_atom": 16, "magnetic_order": "ferrimagnetic"}, "notes_on_the_results": {"notes": ["Within 1.5 eV of the Fermi level the density of states, per eV and atom and averaged over about 0.1 eV, is highest (0.94) at the lower end of that range. Within 1.5 eV of the Fermi level it is lowest (0.28) at −0.20 eV."]}, "run_times": {"this_property": ["Our DFT code, r²SCAN single point with density of states (14 atoms, 7×7×7 k-mesh, 12×12×12 k-mesh for the density of states, spin-polarised): 94 s on 16 vCPUs (AMD EPYC)."]}}